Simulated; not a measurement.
{"title": "On NiF₂(110), one Ni atom takes 2 PMe₃", "sort": "ligand addition", "process": "A model of a step in thermal atomic layer etching. Materials and reagents are varied systematically, so this pair needn't be a known or workable etch.", "surface": "NiF₂(110). The reacting atom is one of the top Ni atoms, chosen for its low coordination. It starts with 5 F as neighbours, of which no F is terminal.", "notation": "Each energy is that of its equation's right side less the left, so it's negative where energy is released. What isn't in square brackets is a gas. PMe₃ is trimethylphosphine.", "series": [{"series": "On fluorides and fluorinated surfaces, a metal atom takes 2 PMe₃", "what_changes": "the surface", "here": "NiF₂(110)"}, {"series": "On the (110) face of a rutile difluoride, a metal atom takes 2 PMe₃", "what_changes": "the compound", "here": "NiF₂"}, {"series": "On NiF₂(110), one Ni atom takes 2 of a neutral base", "what_changes": "the ligand", "here": "PMe₃"}, {"series": "On NiF₂(110), one Ni atom takes one PMe₃ after another", "what_changes": "their number", "here": 2}], "method": {"slab": "The slab was cut from the crystal, at r²SCAN+rVV10's lattice, as a stoichiometric and nonpolar one whose ending the learned potential PET-MAD chose. Both its sides were relaxed in r²SCAN+rVV10 before its lowest atoms were held. Its ions start in high spin, in an antiferromagnetic order. The searches for lower electronic states keep that order, and no Hubbard U is used. For this record DFT relaxed all but the 30 held atoms of the slab's 108 (Ni₃₆F₇₂), in a periodic cell of 11.26 by 11.26 Å at 109° (1.20 nm²) that is 30 Å high.", "dft": "Plane-wave PAW DFT in our DFT code, with a cutoff of 570 eV (around which the plane waves fade out), the Γ point alone, Gaussian smearing of 0.02 eV and a dipole correction. Each gas is one molecule in a box, at the same cutoff. Structures were converged on r²SCAN+rVV10's own forces, to 0.03 eV/Å unless a doubt says otherwise, by our optimiser, in which a learned potential only chooses the next point. Each energy is then a single point with a search for lower electronic states, magnetic ones included. The values in HSE06-D3(BJ), rev-vdW-DF2, RPBE and ωB97M-V are such single points on r²SCAN+rVV10's structures, and not those methods' own minima or saddles. RPBE has no dispersion term, so can put a state that dispersion binds, as it does a large adsorbed molecule, far too high.", "search": "Each changed surface was searched with the potential PET-MAD-S 1.6, learned from r²SCAN without spin, with D3(BJ) added, in 288 to 528 relaxations from random starts, short hot dynamics, ligands placed anew and hops of anions. That potential was shown Mg in place of Ni, and Zn for the reacting atom, and in a second search Ni itself there, for low spin. The lowest forms were then annealed and ranked again by a second learned potential, for further starts. Only forms in which every ligand is whole and bonded to the reacting atom, and no other metal atom has moved by over 1.6 Å, were counted. Those counts include a deeper search, from new starts and with more moves of anions, for the surface without its Ni atom and 2 F. The vacancy was also searched without the limit on moves. More starts were then made from these states' forms and their relatives' (with other ligands, or more or fewer, on this slab or a like one), and most were first relaxed and ranked with a second learned potential. Such a start led DFT to the given form of [the surface with 2 PMe₃ on its Ni atom] and [the surface without its Ni atom and 2 F]. This record's counts and times leave out that ranking, and the starts that weren't kept. Molecules' shapes and spins were searched with the learned potential OrbMol-v2. DFT relaxed the lowest one or few of each, and its own lowest is given. A lower form may exist.", "crystal": "The bulk crystal is NiF₂ in the space group P4_2/mnm, relaxed in r²SCAN+rVV10, with a 5×5×7 mesh of k-points. It starts as an antiferromagnet, and its largest moment in μB ends at 1.8 in HSE06-D3(BJ), 1.6 in RPBE, 1.6 in rev-vdW-DF2, 1.7 in r²SCAN+rVV10 and 1.8 in ωB97M-V."}, "known_errors": ["This sort of step hasn't been checked against measurements on surfaces.", "A search with twice the effort and another seed led DFT to a form of one of the changed surfaces over 0.1 eV lower in 11 of 46 repeated cases (by up to 1.33 eV). Those repeats were made without any deeper search. On halides, slabs with 1.5 to 2.1 times the atoms changed 12 cases' energies by 0.076 eV on average (2.1% of their mean size), and by at most 0.22. VASP, on the same structures and where it found the same total moments, changed 26 cases' energies by 0.035 eV on average (1.3% of their mean size), and by at most 0.18. A finer k-mesh changed 24 cases' energies by 0.007 eV on average (0.2% of their mean size), and by at most 0.08.", "With two or more ligands on the atom, one search alone can miss a far lower form. ", "Molecules and crystals passed our check of the changes between like cases, against measured or tabulated enthalpies, which include the vibrations that these energies lack. r²SCAN+rVV10's mean errors, with their shares of the enthalpies' mean size, were 0.17 eV (5%) for 19 sublimations of halides, 0.10 eV (9%) for 13 gaseous dimers and adducts, 0.31 eV (33%) for 9 gas reactions that each exchange two to four F for Cl (half of it from InF₃ alone) and 0.33 eV (35%) for 4 reactions that form gaseous acetylacetonates. In the first two groups its values mostly lie above the enthalpies. On r²SCAN+rVV10's structures the four shares were 4, 8, 50 and 52% in HSE06-D3(BJ); 11, 10, 39 and 46% in rev-vdW-DF2; 43, 42, 41 and 53% in RPBE; 4, 5, 35 and 24% in ωB97M-V.", "Energies are electronic ones, extrapolated to no smearing, with no zero-point, thermal or entropy terms and no spin–orbit coupling. They hold for this slab and coverage, and the slab's size wasn't varied for this case.", "These are differences between minima. No barrier was calculated, nor any decomposition of the ligands, and each gas is the one written molecule, though some would condense or form larger ones."], "values": [{"quantity": "energy to take up the last ligand", "definition": "[the surface with 1 PMe₃ on its Ni atom] + PMe₃ → [the surface with 2 PMe₃ on its Ni atom]", "eV": {"r²SCAN+rVV10": -0.07, "HSE06-D3(BJ)": 0.0, "ωB97M-V": -0.01}}, {"quantity": "energy for the atom to leave with its ligands", "definition": "[the surface with 2 PMe₃ on its Ni atom] → [the surface without its Ni atom and 2 F] + NiF₂(PMe₃)₂", "eV": {"r²SCAN+rVV10": 4.65, "HSE06-D3(BJ)": 4.44, "ωB97M-V": 4.9}}, {"quantity": "energy for the atom to leave as its plain halide", "definition": "[the starting surface] → [the surface without its Ni atom and 2 F] + NiF₂", "eV": {"r²SCAN+rVV10": 5.49, "HSE06-D3(BJ)": 5.05, "rev-vdW-DF2": 3.97, "RPBE": 2.62, "ωB97M-V": 5.47}, "agreement": "The 4 methods with dispersion agree on the sign, and span 1.52 eV, or 28% of r²SCAN+rVV10's value. RPBE, without dispersion, has the same sign as r²SCAN+rVV10."}, {"quantity": "energy of the whole removal from this site", "definition": "[the starting surface] + 2 PMe₃ → [the surface without its Ni atom and 2 F] + NiF₂(PMe₃)₂", "eV": {"r²SCAN+rVV10": 2.31, "HSE06-D3(BJ)": 2.36, "rev-vdW-DF2": 0.74, "RPBE": 0.27, "ωB97M-V": 2.83}, "agreement": "The 4 methods with dispersion agree on the sign, and span 2.09 eV, or 90% of r²SCAN+rVV10's value. RPBE, without dispersion, has the same sign as r²SCAN+rVV10."}, {"quantity": "energy of the vacancy's healing", "definition": "[the surface without its Ni atom and 2 F] → [the surface without its Ni atom and 2 F, with its other metal atoms free to change sites]", "eV": {"HSE06-D3(BJ)": -0.96, "rev-vdW-DF2": -0.67, "RPBE": -0.61, "ωB97M-V": -1.03}}, {"quantity": "energy of the whole removal from the bulk crystal", "definition": "[one Ni atom's share of the bulk crystal] + 2 PMe₃ → NiF₂(PMe₃)₂", "eV": {"r²SCAN+rVV10": 0.35, "HSE06-D3(BJ)": 0.55, "rev-vdW-DF2": -0.78, "RPBE": -0.82, "ωB97M-V": 0.84}, "agreement": "The 4 methods with dispersion disagree on the sign, and span 1.62 eV, at least twice the size of r²SCAN+rVV10's value. RPBE, without dispersion, has the opposite sign to r²SCAN+rVV10."}], "notes": ["For the surface with 2 PMe₃ on its Ni atom, a form whose total moment is 2 μB larger lies only 0.19 eV higher in r²SCAN+rVV10. The other methods didn't calculate it.", "In rev-vdW-DF2 a slab has next to no gap where r²SCAN+rVV10 gives it one, so those values are less sure.", "The energies of leaving and removal are to the vacancy at the atom's own site. Adding the energy of healing gives them once its neighbours have moved.", "HSE06-D3(BJ)'s values are less sure, since the program warned of the surface with 2 PMe₃ on its Ni atom and the surface without its Ni atom and 2 F (dispersion reference change).", "D3's coefficients for Ni switch near these structures, by a step of about 0.05 eV for each such atom, so HSE06-D3(BJ)'s values, and any that build on them, are less sure."], "states": {"about": "All of these are r²SCAN+rVV10's, unless a key names another method. An atom's number is its place in the cell, and a bonded neighbour is any atom within about 1.3 times the sum of the covalent radii. Atoms' moments are Hirshfeld's. A slab's gap and edges are those of the whole thin slab at its k-points, surface states and underside included, so they aren't the material's own. Where a molecule has no bound empty level, its LUMO is a state of its box. The dipole is the whole cell's, and is positive where its positive end is on top. Numbers differ from state to state. Positions are those of the reacting atom, its ligands and their bonded neighbours, or of the atoms around a vacancy, with the vacuum along +z.", "each": [{"state": "the starting surface", "formula": "Ni₃₆F₇₂", "bonded_neighbours_Å": {"Ni36": "F79 1.94, F92 1.97, F89 1.97, F96 1.97, F82 1.97"}, "bonds_that_tie_it_to_the_surface_Å": {"Ni36": [1.94, 1.97, 1.97, 1.97, 1.97]}, "bader_charges_e": {"Ni36": 1.47}, "moments_muB": {"cell": 0.0, "Ni36": 1.75, "sizes on the other Ni": "1.72 to 1.75"}, "gap_eV": {"r²SCAN+rVV10": 1.68, "HSE06-D3(BJ)": 4.32}, "band_edges_from_the_vacuum_eV": {"r²SCAN+rVV10": {"highest_filled": -7.09, "lowest_empty": -5.41}, "HSE06-D3(BJ)": {"highest_filled": -8.61, "lowest_empty": -4.3}}, "dipole_e_Å": 0.01, "positions_Å": "Ni36 -0.57 4.46 13.76; F79 -0.59 4.43 11.82; F82 -2.53 4.34 13.92; F89 1.39 4.58 13.86; F92 -1.09 6.36 13.86; F96 -0.04 2.57 13.92"}, {"state": "the surface with 1 PMe₃ on its Ni atom", "formula": "Ni₃₆PC₃H₉F₇₂", "other_starts_relaxed_by_dft_lie_higher_by_eV": [0.0, 0.0, 0.0], "bonded_neighbours_Å": {"Ni36": "F92 2.03, F82 2.03, F96 2.03, F89 2.04, F79 2.08, P109 2.31"}, "bonds_that_tie_it_to_the_surface_Å": {"Ni36": [2.03, 2.03, 2.03, 2.04, 2.08]}, "ligands'_bonds_to_metal_atoms_Å": ["PMe₃: P109–Ni36 2.31"], "rise_from_its_starting_place_Å": 0.21, "bader_charges_e": {"Ni36": 1.27, "P109": 1.81, "sum over the ligands": 0.35}, "moments_muB": {"cell": 0.0, "Ni36": 1.66, "sizes on the other Ni": "1.72 to 1.75"}, "gap_eV": {"r²SCAN+rVV10": 1.57, "HSE06-D3(BJ)": 3.56}, "dipole_e_Å": 0.79}, {"state": "the surface with 2 PMe₃ on its Ni atom", "formula": "Ni₃₆P₂C₆H₁₈F₇₂", "other_starts_relaxed_by_dft_lie_higher_by_eV": [0.19, 0.19, 0.65], "bonded_neighbours_Å": {"Ni36": "F89 2.06, F100 2.08, F92 2.13, P122 2.35, P109 2.38"}, "bonds_that_tie_it_to_the_surface_Å": {"Ni36": [2.06, 2.08, 2.13]}, "ligands'_bonds_to_metal_atoms_Å": ["PMe₃: P109–Ni36 2.38", "PMe₃: P122–Ni36 2.35"], "rise_from_its_starting_place_Å": 1.41, "bader_charges_e": {"Ni36": 1.12, "P109": 1.76, "P122": 1.76, "sum over the ligands": 0.59}, "moments_muB": {"cell": 0.0, "Ni36": 1.62, "sizes on the other Ni": "1.72 to 1.75"}, "gap_eV": {"r²SCAN+rVV10": 1.38, "HSE06-D3(BJ)": 3.64}, "band_edges_from_the_vacuum_eV": {"r²SCAN+rVV10": {"highest_filled": -4.43, "lowest_empty": -3.05}, "HSE06-D3(BJ)": {"highest_filled": -5.57, "lowest_empty": -1.93}}, "dipole_e_Å": 1.78, "positions_Å": "Ni36 -0.01 5.10 15.18; F89 1.46 4.66 13.79; F92 -1.02 6.40 13.84; F100 1.14 6.84 15.16; P109 1.29 3.98 16.84; C110 2.29 5.18 17.78; C111 2.55 2.75 16.39; C112 0.39 2.98 18.07; H113 3.08 5.51 17.11; H114 2.72 4.71 18.67; H115 1.70 6.05 18.07; H116 3.06 2.41 17.30; H117 2.07 1.87 15.95; H118 3.30 3.19 15.74; H119 1.10 2.59 18.80; H120 -0.38 3.54 18.60; H121 -0.08 2.15 17.55; P122 -1.72 5.52 16.73; C123 -2.69 4.07 17.26; C124 -1.07 6.29 18.26; C125 -3.03 6.73 16.36; H126 -2.14 3.15 17.13; H127 -3.01 4.19 18.30; H128 -3.56 4.01 16.61; H129 -1.89 6.49 18.95; H130 -0.60 7.24 17.98; H131 -0.33 5.68 18.76; H132 -3.56 6.97 17.28; H133 -3.78 6.27 15.71; H134 -2.61 7.65 15.94"}, {"state": "PMe₃", "formula": "PC₃H₉", "bader_charges_e": {"P1": 1.6}}, {"state": "the surface without its Ni atom and 2 F", "formula": "Ni₃₅F₇₀", "other_starts_relaxed_by_dft_lie_higher_by_eV": [0.14, 0.14, 0.57], "bonded_neighbours_Å": {"F78": "Ni16 1.91, Ni18 1.91", "F91": "Ni27 1.89, Ni30 1.90", "F88": "Ni25 1.89, Ni35 1.90", "F81": "Ni21 1.89, Ni30 1.90", "F95": "Ni19 1.89, Ni35 1.90", "Ni27": "F91 1.89, F98 1.91, F92 1.96, F89 2.01, F90 2.06", "Ni25": "F88 1.89, F97 1.91, F86 1.96, F89 2.01, F87 2.06", "Ni21": "F81 1.89, F96 1.91, F83 1.96, F80 2.01, F82 2.06"}, "moments_muB": {"cell": -2.0, "sizes on the other Ni": "1.72 to 1.76"}, "gap_eV": {"r²SCAN+rVV10": 1.38, "HSE06-D3(BJ)": 4.0}, "dipole_e_Å": 0.45, "positions_Å": "Ni21 -3.81 2.78 13.78; Ni25 2.66 6.13 13.78; Ni27 -0.04 8.06 13.78; F78 -0.59 4.43 11.79; F81 -2.70 4.29 13.97; F88 1.55 4.61 13.94; F91 -1.11 6.51 13.94; F95 -0.04 2.39 13.97"}, {"state": "NiF₂(PMe₃)₂", "formula": "NiP₂C₆H₁₈F₂", "other_starts_relaxed_by_dft_lie_higher_by_eV": [0.0, 0.41], "bonded_neighbours_Å": {"Ni1": "F3 1.80, F2 1.80, P4 2.16, P17 2.17"}, "bader_charges_e": {"Ni1": 0.76, "F2": -0.71, "F3": -0.71, "P4": 1.89, "P17": 1.89}, "homo_lumo_gap_eV": {"r²SCAN+rVV10": 2.39, "HSE06-D3(BJ)": 4.94}, "positions_Å": "Ni1 9.95 9.51 10.01; F2 10.08 7.99 10.95; F3 9.82 11.04 9.07; P4 8.52 10.16 11.50; C5 7.10 9.04 11.65; C6 9.22 10.17 13.18; C7 7.80 11.81 11.28; H8 7.49 8.03 11.79; H9 6.46 9.31 12.48; H10 6.53 9.05 10.72; H11 10.01 10.92 13.25; H12 9.65 9.18 13.36; H13 8.45 10.38 13.93; H14 7.10 12.06 12.08; H15 8.61 12.54 11.24; H16 7.29 11.84 10.32; P17 11.39 8.87 8.53; C18 10.71 8.87 6.84; C19 12.10 7.21 8.75; C20 12.81 9.99 8.40; H21 9.92 8.13 6.76; H22 11.48 8.66 6.10; H23 10.29 9.86 6.66; H24 11.29 6.48 8.76; H25 12.81 6.97 7.96; H26 12.59 7.17 9.72; H27 12.43 11.00 8.25; H28 13.38 9.97 9.33; H29 13.47 9.71 7.57"}, {"state": "NiF₂", "formula": "NiF₂", "bonded_neighbours_Å": {"Ni1": "F3 1.70, F2 1.70"}, "bader_charges_e": {"Ni1": 1.26}, "moments_muB": {"molecule": 2.0, "Ni1": 1.64}}, {"state": "the surface without its Ni atom and 2 F, with its other metal atoms free to change sites", "formula": "Ni₃₅F₇₀", "other_starts_relaxed_by_dft_lie_higher_by_eV": [0.0], "bonded_neighbours_Å": {"Ni27": "F91 1.92, F78 1.94, F81 1.98, F99 1.99, F97 2.00", "F78": "Ni27 1.94, Ni16 2.00, Ni18 2.00", "F91": "Ni27 1.92, Ni30 1.92", "F81": "Ni30 1.97, Ni27 1.98, Ni21 2.00", "Ni35": "F74 1.94, F85 1.96, F99 1.96, F93 1.99, F97 1.99", "Ni19": "F95 1.92, F98 1.96, F80 2.02, F94 2.04, F64 2.05, F99 2.05", "Ni25": "F89 1.89, F88 1.92, F86 1.97, F87 2.02, F97 2.03", "F88": "Ni25 1.92, Ni23 1.96"}, "moments_muB": {"cell": -2.0, "sizes on the other Ni": "1.72 to 1.77"}, "gap_eV": {"r²SCAN+rVV10": 1.51, "HSE06-D3(BJ)": 4.19}, "dipole_e_Å": 0.5}]}, "run_times": ["r²SCAN+rVV10 relaxation in our DFT code, with the learned potential PET-MAD choosing the steps, 15 runs (105 to 134 atoms): 235 to 1,222 s each on 16 vCPUs (AMD EPYC, AMD EPYC 9755, Intel Xeon).", "r²SCAN+rVV10 single point in our DFT code, with a search for lower electronic states, 15 runs (105 to 134 atoms): 169 to 547 s each on 16 vCPUs (AMD EPYC, AMD EPYC 9755, Intel Xeon).", "search for low forms with the learned potential PET-MAD and D3(BJ), 9 runs (105 to 134 atoms): 750 to 3,221 s each on 16 vCPUs (AMD EPYC, Intel Xeon).", "rev-vdW-DF2 single point in our DFT code, with a search for lower electronic states, 5 runs (105 to 134 atoms): 124 to 186 s each on 16 vCPUs (AMD EPYC, AMD EPYC 9755, Intel Xeon).", "RPBE single point in our DFT code, with a search for lower electronic states, 5 runs (105 to 134 atoms): 64 to 189 s each on 16 vCPUs (AMD EPYC, AMD EPYC 9755, AMD EPYC 9R45, Intel Xeon).", "HSE06-D3(BJ) single point in our DFT code, with a search for lower electronic states, 2 runs (105 to 108 atoms): 355 to 1,352 s each on 16 vCPUs (AMD EPYC, Intel Xeon).", "ωB97M-V single point in our DFT code, with a search for lower electronic states, 2 runs (105 to 108 atoms): 1,122 to 6,798 s each on 16 vCPUs (AMD EPYC, Intel Xeon).", "anneals by molecular dynamics, and relaxations with a learned potential, and not DFT, 4 runs (105 to 134 atoms): 107 to 163 s each on one shared H100.", "HSE06-D3(BJ) single point in our DFT code, with a search for lower electronic states, 3 runs (105 to 134 atoms): 24 to 28 s each on one H100.", "ωB97M-V single point in our DFT code, with a search for lower electronic states, 3 runs (105 to 134 atoms): 46 to 53 s each on one H100.", "search for a molecule's low forms with the learned potential OrbMol-v2, 3 runs (3 to 29 atoms): 17 to 340 s each on 8 vCPUs (AMD EPYC).", "r²SCAN+rVV10 relaxation of a molecule in our DFT code, with the learned potential OrbMol-v2 choosing the steps, 5 runs (3 to 29 atoms): 23 to 259 s each on 16 vCPUs (AMD EPYC, Intel Xeon).", "r²SCAN+rVV10 single point of a molecule in our DFT code, with a search for lower electronic states, 2 runs (3 to 13 atoms): 38 to 92 s each on 8 vCPUs (AMD EPYC).", "rev-vdW-DF2 single point of a molecule in our DFT code, with a search for lower electronic states, 2 runs (3 to 13 atoms): 22 to 30 s each on 8 vCPUs (AMD EPYC).", "RPBE single point of a molecule in our DFT code, with a search for lower electronic states, 2 runs (3 to 13 atoms): 13 to 20 s each on 8 vCPUs (AMD EPYC).", "HSE06-D3(BJ) single point of a molecule in our DFT code, with a search for lower electronic states (13 atoms): 32 s on 8 vCPUs (AMD EPYC).", "ωB97M-V single point of a molecule in our DFT code, with a search for lower electronic states (13 atoms): 83 s on 8 vCPUs (AMD EPYC).", "r²SCAN+rVV10 single point of a molecule in our DFT code, with a search for lower electronic states, 3 runs (29 atoms): 184 to 286 s each on 16 vCPUs (Intel Xeon).", "rev-vdW-DF2 single point of a molecule in our DFT code, with a search for lower electronic states (29 atoms): 130 s on 16 vCPUs (Intel Xeon Platinum 8375C).", "RPBE single point of a molecule in our DFT code, with a search for lower electronic states (29 atoms): 89 s on 16 vCPUs (AMD EPYC 9755).", "HSE06-D3(BJ) single point of a molecule in our DFT code, with a search for lower electronic states (29 atoms): 19 s on one H100.", "ωB97M-V single point of a molecule in our DFT code, with a search for lower electronic states (29 atoms): 73 s on one H100.", "HSE06-D3(BJ) single point of a molecule in our DFT code, with a search for lower electronic states (3 atoms): 16 s on one H200.", "ωB97M-V single point of a molecule in our DFT code, with a search for lower electronic states (3 atoms): 18 s on one H200.", "r²SCAN+rVV10 single point of the bulk crystal in our DFT code, with a search for lower electronic states (6 atoms): 13 s on 16 vCPUs (Intel Xeon).", "rev-vdW-DF2 single point of the bulk crystal in our DFT code, with a search for lower electronic states (6 atoms): 5 s on 16 vCPUs (AMD EPYC).", "RPBE single point of the bulk crystal in our DFT code, with a search for lower electronic states (6 atoms): 11 s on 16 vCPUs (AMD EPYC).", "HSE06-D3(BJ) single point of the bulk crystal in our DFT code, with a search for lower electronic states (6 atoms): 12 s on one H100.", "ωB97M-V single point of the bulk crystal in our DFT code, with a search for lower electronic states (6 atoms): 13 s on one H100."]}